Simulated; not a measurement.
{"formula": "Pd3Au2Sn2", "space_group": "C2/m", "property": "optical response and colour of a metal", "method": {"name": "r²SCAN", "program": "dft", "known_error": "In our tests on 21 metals, its reflectance near 633 nm missed the measured one by 4 percentage points in the median, but by 19 to 28 in copper, TiN and AuAl₂, and in an earlier test by 38 in VN."}, "notes": ["The spectrum is that of independent particles, without local fields or spin–orbit coupling. The free electrons' damping isn't calculated, but taken as 0.1 eV. The transitions between bands are smeared by 0.1 eV, and their lifetimes, which would smooth peaks and dips, are left out.", "A reflectance is a flat surface's at normal incidence, and the colour is that of its mirror reflection in daylight. They and ε are means over polarisations. The film is free-standing and has that mean ε, and the sunlight is AM1.5G. The sphere is far smaller than the wavelength, and a value for a range is a mean over photon energy.", "r²SCAN puts the filled d bands of Au too high, so any transitions from them begin too low, in a true metal by some tenths of an eV.", "The lowest plasmon is taken as the first energy at which ε₁ rises through zero with an ε₂ under 2, or under 5 if that zero is sharp."], "structure": {"cell": {"a": 8.898, "b": 4.14, "c": 6.762, "beta": 100.1}, "sites": [["Pd", "2a", 0, 0, 0], ["Pd", "4i", 0.279, 0, 0.8427], ["Au", "4i", 0.1378, 0, 0.4172], ["Sn", "4i", 0.4188, 0, 0.2395]], "relaxed_in": "r²SCAN", "starting_structure": "a calculated one from the Alexandria database"}, "values": {"unscreened_plasma_energy_of_free_electrons_eV": 6.0, "least_unscreened_plasma_energy_over_polarisations_eV": 4.84, "polarisation_of_plasmon_and_onset": "in the direction in which the crystal conducts best", "lowest_plasmon_eV": null, "interband_onset_eV": null, "reflectance_percent": {"450 nm": 55, "550 nm": 54, "633 nm": 60, "650 nm": 62}, "permittivity_at_633_nm": {"ε1": -7.1, "ε2": 15}, "interband_ε2": {"0.5 eV": 64, "0.75 eV": 45, "1 eV": 35, "1.25 eV": 24, "1.5 eV": 18, "2 eV": 14, "3 eV": 10, "5 eV": 6.5}, "plasmonic_quality_−ε1/ε2_at_633_nm": 0.48, "colour_CIELAB": {"L*": 79, "a*": 3, "b*": 1, "C*": 3}, "sunlight_absorbed_by_an_opaque_piece_percent": 33, "daylight_through_a_10_nm_film_percent": 29, "width_of_hyperbolic_range_eV": 0.0, "absorption_of_a_small_sphere_in_water_um2_per_um3": {"400 to 700 nm": 20, "700 to 1350 nm": 4.6}, "mean_interband_ε2_from_800_to_2500_nm": 35}, "ground_state": {"method": "r²SCAN", "program": "dft", "energy_above_hull_meV_per_atom": 67, "magnetic_order": "none"}, "notes_on_the_results": {"notes": ["The free electrons' plasma energy is 6.00 eV (6.9 at 6° from a, 6.1 along b and 4.8 nearly perpendicular to the ab plane). The plasmon is given for light polarised in the direction in which the crystal conducts best. That polarisation's ε₁ first rises through zero at 5.60 eV, but with an ε₂ of 6.0 that is too damped to count as a plasmon. That polarisation has no plasmon up to 24 eV.", "For light polarised in the direction in which the crystal conducts best, the ε₂ of the transitions between bands is already over 1 at 0.3 eV, the lowest energy that is looked at, so no onset is given.", "At 633 nm, depending on the polarisation, the reflectance runs from 59 to 63%, a contrast of 4 points.", "The absorption of a small sphere of it in water has no strong, clear peak between 0.5 and 5 eV, but rises to 68 μm² per μm³ by 5 eV. The sphere's plasmon needs ε₁ near −3.5 and a small ε₂.", "From 5.58 eV to 5.82 eV, ε₁ is negative for one polarisation and positive for another. But to count as hyperbolic it has to be larger in size than ε₂ in both, and no such range is 0.05 eV wide. Within that stretch it comes nearest at 5.72 eV, where ε is −0.50 + 6.8i at 23° from c and 0.19 + 6.3i at 13° from a."]}, "run_times": {"this_property": ["r²SCAN single point with independent-particle optics (7 atoms, 576 k-points, 114 bands, k·p interpolation between the k-points): 2.5 min on 4 vCPUs (AMD EPYC)."]}}